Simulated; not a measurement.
{"material": "amorphous B₀.₇Hf₀.₃O₁.₆₅ on GaN", "family": "amorphous insulators on GaN and silicon carbide", "design": {"channel": "GaN", "host": "B", "guest": "Hf", "share": 0.3, "nitrogen": 0}, "what": "one periodic stack of amorphous B₀.₇Hf₀.₃O₁.₆₅ and GaN(0001), with two interfaces", "formula": "Ga120Hf14B32H18N120O85", "method": "Quenched from the melt with the learned potential PET-MAD, and partly relaxed in r²SCAN with the channel's inner planes held. The barriers use this stack's line-up, HSE06 edges for the channel, and dielectric-dependent PBE0 edges for the vibrating glass. The channel is two mirrored halves, whose backs are capped with hydrogen and face each other across a gap.", "check_against_measurements": {"summary": "Barriers for holes were compared with 18 photoemission values from three groups, mostly of simple oxides on GaN. A change of insulator within one group's values was 0.63 eV off, against 1.03 eV for predicting no change, but among the metal oxides alone it was hardly better than predicting no change. Barriers for electrons failed the same check (1.6 eV off, no better than no change), and oxynitrides, the interface's own dipole and the other properties are unchecked.", "properties": {"barrier for holes": {"bar": "missed, with an error in a change of 0.63 eV, where 0.5 was allowed and predicting no change gives 1.03", "least_change_taken_as_resolved": "0.65 eV"}}, "failed": {"barrier for electrons": "an error in a change of 1.63 eV, against a bar of 0.50 and 1.60 for predicting no change"}}, "caveats": ["The hybrid's gaps of these glasses can miss those of real films by about 2 eV either way. Silica's is 9.9 eV against a measured 8.9 (Afanas'ev and Stesmans, 2000), and MgO's barriers on GaN are 2.3 eV for holes and 0.1 for electrons, against a measured 1.2 and 2.8 (Supardan and colleagues, 2019)."], "caution": "Some of these results are doubtful; see the notes after them.", "quench_ps": 13.8, "barriers_ev": {"electrons": 3.969, "holes": 1.268}, "r2scan_gap_at_one_k_point_ev": 1.977, "largest_force_left_ev_angstrom": 0.556, "structure_from_learned_potential": {"lattice_angstrom": [[9.567, 5.524, 0.0], [-9.567, 5.524, 0.0], [0.0, 0.0, 46.571]], "sites_fractional": [["Ga", 0.9997, 0.5011, 0.6026], ["Ga", 0.1649, 0.8306, 0.6032], ["Ga", 0.9941, 0.0026, 0.6042], ["Ga", 0.1692, 0.3352, 0.6034], ["Ga", 0.3328, 0.6707, 0.5984], ["Ga", 0.3219, 0.154, 0.6044], ["Ga", 0.4992, 0.4997, 0.5961], ["Ga", 0.6627, 0.8263, 0.6008], ["Ga", 0.5019, 0.9949, 0.6019], ["Ga", 0.67, 0.3336, 0.6029], ["Ga", 0.8289, 0.6658, 0.6033], ["Ga", 0.8368, 0.1682, 0.603], ["N", 0.1614, 0.6658, 0.5875], ["N", 0.3339, 0.9962, 0.5891], ["N", 0.1637, 0.1656, 0.5893], ["N", 0.3333, 0.5019, 0.5878], ["N", 0.502, 0.8322, 0.5864], ["N", 0.4949, 0.3265, 0.5917], ["N", 0.6654, 0.6617, 0.5859], ["N", 0.828, 0.9986, 0.5886], ["N", 0.6679, 0.1659, 0.5895], ["N", 0.833, 0.5012, 0.589], ["N", 0.9986, 0.8358, 0.5906], ["N", 0.0025, 0.335, 0.5892], ["Ga", 0.1649, 0.6668, 0.5461], ["Ga", 0.3332, 0.9989, 0.5471], ["Ga", 0.1658, 0.166, 0.5473], ["Ga", 0.332, 0.4999, 0.5456], ["Ga", 0.5011, 0.8339, 0.5456], ["Ga", 0.4992, 0.3305, 0.5469], ["Ga", 0.668, 0.6674, 0.5451], ["Ga", 0.8331, 0.0002, 0.5469], ["Ga", 0.6672, 0.166, 0.5471], ["Ga", 0.8338, 0.5009, 0.5471], ["Ga", 0.9999, 0.8342, 0.5478], ["Ga", 0.0004, 0.3336, 0.5471], ["N", 0.0, 0.5, 0.533], ["N", 0.1667, 0.8333, 0.533], ["N", 0.0, 0.0, 0.533], ["N", 0.1667, 0.3333, 0.533], ["N", 0.3333, 0.6667, 0.533], ["N", 0.3333, 0.1667, 0.533], ["N", 0.5, 0.5, 0.533], ["N", 0.6667, 0.8333, 0.533], ["N", 0.5, 0.0, 0.533], ["N", 0.6667, 0.3333, 0.533], ["N", 0.8333, 0.6667, 0.533], ["N", 0.8333, 0.1667, 0.533], ["Ga", 0.0, 0.5, 0.4909], ["Ga", 0.1667, 0.8333, 0.4909], ["Ga", 0.0, 0.0, 0.4909], ["Ga", 0.1667, 0.3333, 0.4909], ["Ga", 0.3333, 0.6667, 0.4909], ["Ga", 0.3333, 0.1667, 0.4909], ["Ga", 0.5, 0.5, 0.4909], ["Ga", 0.6667, 0.8333, 0.4909], ["Ga", 0.5, 0.0, 0.4909], ["Ga", 0.6667, 0.3333, 0.4909], ["Ga", 0.8333, 0.6667, 0.4909], ["Ga", 0.8333, 0.1667, 0.4909], ["N", 0.1667, 0.6667, 0.4772], ["N", 0.3333, 1.0, 0.4772], ["N", 0.1667, 0.1667, 0.4772], ["N", 0.3333, 0.5, 0.4772], ["N", 0.5, 0.8333, 0.4772], ["N", 0.5, 0.3333, 0.4772], ["N", 0.6667, 0.6667, 0.4772], ["N", 0.8333, 1.0, 0.4772], ["N", 0.6667, 0.1667, 0.4772], ["N", 0.8333, 0.5, 0.4772], ["N", 0.0, 0.8333, 0.4772], ["N", 1.0, 0.3333, 0.4772], ["Ga", 0.1667, 0.6667, 0.4352], ["Ga", 0.3333, 1.0, 0.4352], ["Ga", 0.1667, 0.1667, 0.4352], ["Ga", 0.3333, 0.5, 0.4352], ["Ga", 0.5, 0.8333, 0.4352], ["Ga", 0.5, 0.3333, 0.4352], ["Ga", 0.6667, 0.6667, 0.4352], ["Ga", 0.8333, 1.0, 0.4352], ["Ga", 0.6667, 0.1667, 0.4352], ["Ga", 0.8333, 0.5, 0.4352], ["Ga", 0.0, 0.8333, 0.4352], ["Ga", 1.0, 0.3333, 0.4352], ["N", 0.0, 0.5, 0.4214], ["N", 0.1667, 0.8333, 0.4214], ["N", 0.0, 0.0, 0.4214], ["N", 0.1667, 0.3333, 0.4214], ["N", 0.3333, 0.6667, 0.4214], ["N", 0.3333, 0.1667, 0.4214], ["N", 0.5, 0.5, 0.4214], ["N", 0.6667, 0.8333, 0.4214], ["N", 0.5, 0.0, 0.4214], ["N", 0.6667, 0.3333, 0.4214], ["N", 0.8333, 0.6667, 0.4214], ["N", 0.8333, 0.1667, 0.4214], ["Ga", 0.0, 0.5, 0.3794], ["Ga", 0.1667, 0.8333, 0.3794], ["Ga", 0.0, 0.0, 0.3794], ["Ga", 0.1667, 0.3333, 0.3794], ["Ga", 0.3333, 0.6667, 0.3794], ["Ga", 0.3333, 0.1667, 0.3794], ["Ga", 0.5, 0.5, 0.3794], ["Ga", 0.6667, 0.8333, 0.3794], ["Ga", 0.5, 0.0, 0.3794], ["Ga", 0.6667, 0.3333, 0.3794], ["Ga", 0.8333, 0.6667, 0.3794], ["Ga", 0.8333, 0.1667, 0.3794], ["N", 0.1667, 0.6667, 0.3656], ["N", 0.3333, 1.0, 0.3656], ["N", 0.1667, 0.1667, 0.3656], ["N", 0.3333, 0.5, 0.3656], ["N", 0.5, 0.8333, 0.3656], ["N", 0.5, 0.3333, 0.3656], ["N", 0.6667, 0.6667, 0.3656], ["N", 0.8333, 1.0, 0.3656], ["N", 0.6667, 0.1667, 0.3656], ["N", 0.8333, 0.5, 0.3656], ["N", 0.0, 0.8333, 0.3656], ["N", 1.0, 0.3333, 0.3656], ["H", 0.3333, 1.0, 0.3437], ["H", 0.1667, 0.1667, 0.3437], ["H", 0.3333, 0.5, 0.3437], ["H", 0.5, 0.8333, 0.3437], ["H", 0.6667, 0.6667, 0.3437], ["H", 0.6667, 0.1667, 0.3437], ["H", 0.8333, 0.5, 0.3437], ["H", 0.0, 0.8333, 0.3437], ["H", 1.0, 0.3333, 0.3437], ["Ga", 0.9925, 0.4973, 0.0012], ["Ga", 0.169, 0.8386, 0.9986], ["Ga", 0.0015, 0.0025, 0.0027], ["Ga", 0.1605, 0.3378, 0.0011], ["Ga", 0.3342, 0.6664, 0.9995], ["Ga", 0.3256, 0.1713, 0.0017], ["Ga", 0.5018, 0.5033, 0.0015], ["Ga", 0.6651, 0.8342, 0.0007], ["Ga", 0.494, 0.0019, 0.0007], ["Ga", 0.6657, 0.3395, 0.0008], ["Ga", 0.839, 0.6729, 0.9982], ["Ga", 0.8317, 0.1649, 0.0002], ["N", 0.1652, 0.6663, 0.0113], ["N", 0.3291, 0.0058, 0.0145], ["N", 0.1614, 0.1733, 0.0156], ["N", 0.3327, 0.5003, 0.0144], ["N", 0.4973, 0.8356, 0.014], ["N", 0.4977, 0.3347, 0.0133], ["N", 0.6705, 0.6682, 0.0139], ["N", 0.8311, 0.9982, 0.0139], ["N", 0.6649, 0.1697, 0.0125], ["N", 0.831, 0.5044, 0.0144], ["N", 0.0039, 0.8359, 0.0143], ["N", 0.9938, 0.3333, 0.0151], ["Ga", 0.1669, 0.667, 0.0549], ["Ga", 0.3323, 0.0003, 0.0559], ["Ga", 0.166, 0.1677, 0.0567], ["Ga", 0.3331, 0.5, 0.056], ["Ga", 0.4996, 0.8334, 0.0557], ["Ga", 0.4999, 0.3335, 0.0559], ["Ga", 0.6683, 0.6671, 0.0556], ["Ga", 0.8329, 0.9996, 0.056], ["Ga", 0.6667, 0.1671, 0.0553], ["Ga", 0.8332, 0.5013, 0.0559], ["Ga", 0.0006, 0.8329, 0.0558], ["Ga", 0.9993, 0.3331, 0.0563], ["N", 0.0, 0.5, 0.0695], ["N", 0.1667, 0.8333, 0.0695], ["N", 0.0, 0.0, 0.0695], ["N", 0.1667, 0.3333, 0.0695], ["N", 0.3333, 0.6667, 0.0695], ["N", 0.3333, 0.1667, 0.0695], ["N", 0.5, 0.5, 0.0695], ["N", 0.6667, 0.8333, 0.0695], ["N", 0.5, 0.0, 0.0695], ["N", 0.6667, 0.3333, 0.0695], ["N", 0.8333, 0.6667, 0.0695], ["N", 0.8333, 0.1667, 0.0695], ["Ga", 0.0, 0.5, 0.1115], ["Ga", 0.1667, 0.8333, 0.1115], ["Ga", 0.0, 0.0, 0.1115], ["Ga", 0.1667, 0.3333, 0.1115], ["Ga", 0.3333, 0.6667, 0.1115], ["Ga", 0.3333, 0.1667, 0.1115], ["Ga", 0.5, 0.5, 0.1115], ["Ga", 0.6667, 0.8333, 0.1115], ["Ga", 0.5, 0.0, 0.1115], ["Ga", 0.6667, 0.3333, 0.1115], ["Ga", 0.8333, 0.6667, 0.1115], ["Ga", 0.8333, 0.1667, 0.1115], ["N", 0.1667, 0.6667, 0.1253], ["N", 0.3333, 1.0, 0.1253], ["N", 0.1667, 0.1667, 0.1253], ["N", 0.3333, 0.5, 0.1253], ["N", 0.5, 0.8333, 0.1253], ["N", 0.5, 0.3333, 0.1253], ["N", 0.6667, 0.6667, 0.1253], ["N", 0.8333, 1.0, 0.1253], ["N", 0.6667, 0.1667, 0.1253], ["N", 0.8333, 0.5, 0.1253], ["N", 0.0, 0.8333, 0.1253], ["N", 1.0, 0.3333, 0.1253], ["Ga", 0.1667, 0.6667, 0.1673], ["Ga", 0.3333, 1.0, 0.1673], ["Ga", 0.1667, 0.1667, 0.1673], ["Ga", 0.3333, 0.5, 0.1673], ["Ga", 0.5, 0.8333, 0.1673], ["Ga", 0.5, 0.3333, 0.1673], ["Ga", 0.6667, 0.6667, 0.1673], ["Ga", 0.8333, 1.0, 0.1673], ["Ga", 0.6667, 0.1667, 0.1673], ["Ga", 0.8333, 0.5, 0.1673], ["Ga", 0.0, 0.8333, 0.1673], ["Ga", 1.0, 0.3333, 0.1673], ["N", 0.0, 0.5, 0.181], ["N", 0.1667, 0.8333, 0.181], ["N", 0.0, 0.0, 0.181], ["N", 0.1667, 0.3333, 0.181], ["N", 0.3333, 0.6667, 0.181], ["N", 0.3333, 0.1667, 0.181], ["N", 0.5, 0.5, 0.181], ["N", 0.6667, 0.8333, 0.181], ["N", 0.5, 0.0, 0.181], ["N", 0.6667, 0.3333, 0.181], ["N", 0.8333, 0.6667, 0.181], ["N", 0.8333, 0.1667, 0.181], ["Ga", 0.0, 0.5, 0.2231], ["Ga", 0.1667, 0.8333, 0.2231], ["Ga", 0.0, 0.0, 0.2231], ["Ga", 0.1667, 0.3333, 0.2231], ["Ga", 0.3333, 0.6667, 0.2231], ["Ga", 0.3333, 0.1667, 0.2231], ["Ga", 0.5, 0.5, 0.2231], ["Ga", 0.6667, 0.8333, 0.2231], ["Ga", 0.5, 0.0, 0.2231], ["Ga", 0.6667, 0.3333, 0.2231], ["Ga", 0.8333, 0.6667, 0.2231], ["Ga", 0.8333, 0.1667, 0.2231], ["N", 0.1667, 0.6667, 0.2368], ["N", 0.3333, 1.0, 0.2368], ["N", 0.1667, 0.1667, 0.2368], ["N", 0.3333, 0.5, 0.2368], ["N", 0.5, 0.8333, 0.2368], ["N", 0.5, 0.3333, 0.2368], ["N", 0.6667, 0.6667, 0.2368], ["N", 0.8333, 1.0, 0.2368], ["N", 0.6667, 0.1667, 0.2368], ["N", 0.8333, 0.5, 0.2368], ["N", 0.0, 0.8333, 0.2368], ["N", 1.0, 0.3333, 0.2368], ["H", 0.3333, 1.0, 0.2587], ["H", 0.1667, 0.1667, 0.2587], ["H", 0.3333, 0.5, 0.2587], ["H", 0.5, 0.8333, 0.2587], ["H", 0.6667, 0.6667, 0.2587], ["H", 0.6667, 0.1667, 0.2587], ["H", 0.8333, 0.5, 0.2587], ["H", 0.0, 0.8333, 0.2587], ["H", 1.0, 0.3333, 0.2587], ["B", 0.8097, 0.4054, 0.9493], ["O", 0.1614, 0.8277, 0.6445], ["B", 0.1335, 0.1505, 0.8052], ["O", 0.8015, 0.3543, 0.9225], ["B", 0.6763, 0.6606, 0.7625], ["O", 0.8466, 0.1523, 0.9615], ["O", 0.7286, 0.6555, 0.7892], ["O", 0.2293, 0.3527, 0.64], ["O", 0.4452, 0.7969, 0.8687], ["O", 0.7957, 0.0127, 0.6787], ["O", 0.8799, 0.1874, 0.6439], ["B", 0.56, 0.901, 0.8819], ["O", 0.3722, 0.8903, 0.7936], ["B", 0.8623, 0.6622, 0.7336], ["O", 0.1357, 0.2943, 0.9122], ["O", 0.3248, 0.7109, 0.6362], ["O", 0.7206, 0.0714, 0.7341], ["Hf", 0.9358, 0.2605, 0.805], ["B", 0.3399, 0.9273, 0.9474], ["O", 0.3751, 0.6501, 0.9603], ["O", 0.4604, 0.9961, 0.9625], ["B", 0.7831, 0.5128, 0.855], ["O", 0.9084, 0.5191, 0.853], ["O", 0.9996, 0.1189, 0.8043], ["Hf", 0.3148, 0.4349, 0.9345], ["O", 0.3843, 0.1416, 0.774], ["B", 0.6708, 0.5558, 0.81], ["O", 0.0914, 0.3897, 0.831], ["O", 0.6949, 0.4505, 0.8783], ["O", 0.9725, 0.7529, 0.7164], ["O", 0.7602, 0.6924, 0.7391], ["O", 0.0844, 0.747, 0.8067], ["O", 0.45, 0.5571, 0.8576], ["O", 0.5043, 0.9598, 0.6405], ["O", 0.3464, 0.2866, 0.8503], ["O", 0.9117, 0.2779, 0.7126], ["O", 0.2006, 0.9772, 0.6855], ["O", 0.3883, 0.7976, 0.6794], ["O", 0.5914, 0.9935, 0.8177], ["B", 0.2567, 0.7052, 0.7313], ["O", 0.7572, 0.7802, 0.6803], ["O", 0.1639, 0.8945, 0.7468], ["O", 0.9769, 0.4585, 0.7902], ["O", 0.0672, 0.7918, 0.8991], ["B", 0.3133, 0.7393, 0.8582], ["O", 0.5302, 0.1698, 0.8281], ["O", 0.2049, 0.8632, 0.9588], ["O", 0.7666, 0.2201, 0.8252], ["O", 0.3561, 0.9262, 0.9179], ["Hf", 0.9872, 0.8428, 0.931], ["O", 0.5334, 0.8086, 0.7873], ["O", 0.9526, 0.0133, 0.6423], ["O", 0.5768, 0.1624, 0.7481], ["B", 0.8785, 0.0649, 0.6551], ["O", 0.3905, 0.747, 0.7289], ["O", 0.1443, 0.3707, 0.9622], ["O", 0.9358, 0.4475, 0.9625], ["O", 0.6851, 0.3885, 0.96], ["B", 0.4552, 0.1696, 0.7484], ["O", 0.0446, 0.0104, 0.9638], ["O", 0.2395, 0.9888, 0.8715], ["Hf", 0.2147, 0.9192, 0.7873], ["O", 0.3618, 0.5683, 0.9039], ["Hf", 0.88, 0.348, 0.6727], ["B", 0.4766, 0.672, 0.7794], ["B", 0.2245, 0.3826, 0.6683], ["B", 0.713, 0.8733, 0.6876], ["O", 0.1681, 0.0559, 0.9231], ["O", 0.242, 0.3017, 0.6883], ["O", 0.8568, 0.5448, 0.7447], ["B", 0.4944, 0.8954, 0.7995], ["Hf", 0.6045, 0.3618, 0.9129], ["O", 0.1821, 0.0572, 0.8105], ["Hf", 0.9731, 0.4594, 0.7435], ["Hf", 0.062, 0.5799, 0.8253], ["O", 0.3648, 0.568, 0.7929], ["O", 0.2614, 0.0828, 0.6416], ["O", 0.2679, 0.6365, 0.8381], ["Hf", 0.165, 0.6412, 0.6715], ["O", 0.7461, 0.5759, 0.8344], ["O", 0.5958, 0.8306, 0.7023], ["O", 0.7882, 0.6631, 0.641], ["B", 0.4656, 0.0352, 0.9035], ["B", 0.1733, 0.8528, 0.88], ["O", 0.5021, 0.535, 0.9606], ["O", 0.6732, 0.891, 0.8888], ["B", 0.6302, 0.3081, 0.6653], ["B", 0.4702, 0.5945, 0.885], ["B", 0.8448, 0.1882, 0.735], ["O", 0.2907, 0.2007, 0.9634], ["O", 0.2027, 0.4876, 0.6772], ["B", 0.7032, 0.7922, 0.8989], ["O", 0.0766, 0.1372, 0.8734], ["O", 0.1921, 0.7578, 0.7115], ["B", 0.0333, 0.201, 0.8916], ["O", 0.9101, 0.2509, 0.7604], ["O", 0.2073, 0.763, 0.8656], ["Hf", 0.3307, 0.1884, 0.6869], ["O", 0.6968, 0.303, 0.6894], ["O", 0.5428, 0.4388, 0.806], ["O", 0.6033, 0.653, 0.898], ["O", 0.8903, 0.6983, 0.9605], ["B", 0.174, 0.097, 0.9507], ["O", 0.4137, 0.3499, 0.9125], ["O", 0.1675, 0.6032, 0.7491], ["O", 0.5468, 0.6407, 0.7591], ["B", 0.5964, 0.072, 0.731], ["B", 0.2019, 0.9567, 0.6569], ["Hf", 0.9588, 0.2923, 0.9348], ["B", 0.4776, 0.846, 0.7066], ["B", 0.7314, 0.7375, 0.6525], ["O", 0.4964, 0.982, 0.7134], ["B", 0.5096, 0.6694, 0.9597], ["O", 0.6295, 0.7894, 0.9623], ["O", 0.8301, 0.8328, 0.9105], ["O", 0.0104, 0.5066, 0.6423], ["Hf", 0.2662, 0.1689, 0.8846], ["Hf", 0.3022, 0.4615, 0.8278], ["O", 0.7163, 0.3328, 0.6413], ["B", 0.4212, 0.8314, 0.6512], ["O", 0.5635, 0.0236, 0.8886], ["O", 0.9936, 0.5183, 0.6967], ["O", 0.4076, 0.2045, 0.7249], ["O", 0.5027, 0.2928, 0.6631], ["B", 0.1089, 0.8104, 0.7237], ["O", 0.2425, 0.2861, 0.801], ["O", 0.9091, 0.1913, 0.8971], ["O", 0.477, 0.1654, 0.9041], ["B", 0.6261, 0.1289, 0.8239], ["O", 0.6411, 0.771, 0.638], ["Hf", 0.4113, 0.2417, 0.8131]]}, "structure_after_r2scan": {"lattice_angstrom": [[9.567, 5.524, 0.0], [-9.567, 5.524, 0.0], [0.0, 0.0, 46.571]], "sites_fractional": [["Ga", 0.001, 0.4999, 0.6036], ["Ga", 0.1664, 0.8304, 0.6034], ["Ga", 0.9963, 0.0031, 0.604], ["Ga", 0.1715, 0.3345, 0.6035], ["Ga", 0.3344, 0.6709, 0.5986], ["Ga", 0.324, 0.1542, 0.6044], ["Ga", 0.5001, 0.4992, 0.5971], ["Ga", 0.6646, 0.8259, 0.601], ["Ga", 0.5035, 0.9949, 0.602], ["Ga", 0.6711, 0.3327, 0.6029], ["Ga", 0.8303, 0.6646, 0.603], ["Ga", 0.8382, 0.1681, 0.6034], ["N", 0.1622, 0.6651, 0.5879], ["N", 0.3353, 0.9957, 0.589], ["N", 0.1659, 0.1654, 0.5891], ["N", 0.3347, 0.5021, 0.5879], ["N", 0.5041, 0.8321, 0.5864], ["N", 0.4966, 0.3265, 0.5913], ["N", 0.6662, 0.6608, 0.5861], ["N", 0.8296, 0.9989, 0.5886], ["N", 0.6697, 0.1655, 0.5894], ["N", 0.8351, 0.5004, 0.589], ["N", 1.0, 0.8356, 0.5905], ["N", 0.0041, 0.3344, 0.5896], ["Ga", 0.1647, 0.6666, 0.5465], ["Ga", 0.3334, 0.9989, 0.5472], ["Ga", 0.1661, 0.166, 0.5474], ["Ga", 0.3324, 0.5, 0.5459], ["Ga", 0.5014, 0.834, 0.5457], ["Ga", 0.4993, 0.3306, 0.5471], ["Ga", 0.6678, 0.6671, 0.5453], ["Ga", 0.8331, 0.0004, 0.547], ["Ga", 0.6675, 0.1659, 0.5472], ["Ga", 0.8343, 0.5008, 0.5472], ["Ga", 0.0002, 0.8343, 0.5479], ["Ga", 0.0006, 0.3337, 0.5474], ["N", 0.0, 0.5, 0.533], ["N", 0.1667, 0.8333, 0.533], ["N", 0.0, 0.0, 0.533], ["N", 0.1667, 0.3333, 0.533], ["N", 0.3333, 0.6667, 0.533], ["N", 0.3333, 0.1667, 0.533], ["N", 0.5, 0.5, 0.533], ["N", 0.6667, 0.8333, 0.533], ["N", 0.5, 0.0, 0.533], ["N", 0.6667, 0.3333, 0.533], ["N", 0.8333, 0.6667, 0.533], ["N", 0.8333, 0.1667, 0.533], ["Ga", 0.0, 0.5, 0.4909], ["Ga", 0.1667, 0.8333, 0.4909], ["Ga", 0.0, 0.0, 0.4909], ["Ga", 0.1667, 0.3333, 0.4909], ["Ga", 0.3333, 0.6667, 0.4909], ["Ga", 0.3333, 0.1667, 0.4909], ["Ga", 0.5, 0.5, 0.4909], ["Ga", 0.6667, 0.8333, 0.4909], ["Ga", 0.5, 0.0, 0.4909], ["Ga", 0.6667, 0.3333, 0.4909], ["Ga", 0.8333, 0.6667, 0.4909], ["Ga", 0.8333, 0.1667, 0.4909], ["N", 0.1667, 0.6667, 0.4772], ["N", 0.3333, 1.0, 0.4772], ["N", 0.1667, 0.1667, 0.4772], ["N", 0.3333, 0.5, 0.4772], ["N", 0.5, 0.8333, 0.4772], ["N", 0.5, 0.3333, 0.4772], ["N", 0.6667, 0.6667, 0.4772], ["N", 0.8333, 1.0, 0.4772], ["N", 0.6667, 0.1667, 0.4772], ["N", 0.8333, 0.5, 0.4772], ["N", 0.0, 0.8333, 0.4772], ["N", 1.0, 0.3333, 0.4772], ["Ga", 0.1667, 0.6667, 0.4352], ["Ga", 0.3333, 1.0, 0.4352], ["Ga", 0.1667, 0.1667, 0.4352], ["Ga", 0.3333, 0.5, 0.4352], ["Ga", 0.5, 0.8333, 0.4352], ["Ga", 0.5, 0.3333, 0.4352], ["Ga", 0.6667, 0.6667, 0.4352], ["Ga", 0.8333, 1.0, 0.4352], ["Ga", 0.6667, 0.1667, 0.4352], ["Ga", 0.8333, 0.5, 0.4352], ["Ga", 0.0, 0.8333, 0.4352], ["Ga", 1.0, 0.3333, 0.4352], ["N", 0.0, 0.5, 0.4214], ["N", 0.1667, 0.8333, 0.4214], ["N", 0.0, 0.0, 0.4214], ["N", 0.1667, 0.3333, 0.4214], ["N", 0.3333, 0.6667, 0.4214], ["N", 0.3333, 0.1667, 0.4214], ["N", 0.5, 0.5, 0.4214], ["N", 0.6667, 0.8333, 0.4214], ["N", 0.5, 0.0, 0.4214], ["N", 0.6667, 0.3333, 0.4214], ["N", 0.8333, 0.6667, 0.4214], ["N", 0.8333, 0.1667, 0.4214], ["Ga", 0.0, 0.5, 0.3794], ["Ga", 0.1667, 0.8333, 0.3794], ["Ga", 0.0, 0.0, 0.3794], ["Ga", 0.1667, 0.3333, 0.3794], ["Ga", 0.3333, 0.6667, 0.3794], ["Ga", 0.3333, 0.1667, 0.3794], ["Ga", 0.5, 0.5, 0.3794], ["Ga", 0.6667, 0.8333, 0.3794], ["Ga", 0.5, 0.0, 0.3794], ["Ga", 0.6667, 0.3333, 0.3794], ["Ga", 0.8333, 0.6667, 0.3794], ["Ga", 0.8333, 0.1667, 0.3794], ["N", 0.1667, 0.6667, 0.3656], ["N", 0.3333, 1.0, 0.3656], ["N", 0.1667, 0.1667, 0.3656], ["N", 0.3333, 0.5, 0.3656], ["N", 0.5, 0.8333, 0.3656], ["N", 0.5, 0.3333, 0.3656], ["N", 0.6667, 0.6667, 0.3656], ["N", 0.8333, 1.0, 0.3656], ["N", 0.6667, 0.1667, 0.3656], ["N", 0.8333, 0.5, 0.3656], ["N", 0.0, 0.8333, 0.3656], ["N", 1.0, 0.3333, 0.3656], ["H", 0.3333, 1.0, 0.3437], ["H", 0.1667, 0.1667, 0.3437], ["H", 0.3333, 0.5, 0.3437], ["H", 0.5, 0.8333, 0.3437], ["H", 0.6667, 0.6667, 0.3437], ["H", 0.6667, 0.1667, 0.3437], ["H", 0.8333, 0.5, 0.3437], ["H", 0.0, 0.8333, 0.3437], ["H", 1.0, 0.3333, 0.3437], ["Ga", 0.9952, 0.4977, 0.0014], ["Ga", 0.1719, 0.8392, 0.9987], ["Ga", 0.0037, 0.0015, 0.0021], ["Ga", 0.1617, 0.3343, 0.0013], ["Ga", 0.3356, 0.664, 0.9997], ["Ga", 0.3288, 0.1728, 0.0016], ["Ga", 0.5025, 0.5054, 0.0017], ["Ga", 0.6615, 0.8294, 0.9976], ["Ga", 0.4965, 0.002, 0.0009], ["Ga", 0.6678, 0.3402, 0.0007], ["Ga", 0.8414, 0.6732, 0.9977], ["Ga", 0.832, 0.163, 0.9994], ["N", 0.1671, 0.667, 0.0116], ["N", 0.3315, 0.0066, 0.0145], ["N", 0.1633, 0.1707, 0.0157], ["N", 0.3316, 0.4976, 0.0152], ["N", 0.4986, 0.835, 0.0137], ["N", 0.5006, 0.336, 0.0134], ["N", 0.6732, 0.6699, 0.0134], ["N", 0.8303, 0.9943, 0.0125], ["N", 0.667, 0.1705, 0.0126], ["N", 0.8332, 0.5046, 0.0141], ["N", 0.0059, 0.8356, 0.0141], ["N", 0.9952, 0.3321, 0.0147], ["Ga", 0.1672, 0.6672, 0.0549], ["Ga", 0.3325, 0.0004, 0.0559], ["Ga", 0.1661, 0.1674, 0.0567], ["Ga", 0.3328, 0.4995, 0.0563], ["Ga", 0.5002, 0.8333, 0.0554], ["Ga", 0.5001, 0.3337, 0.0558], ["Ga", 0.6688, 0.6681, 0.0551], ["Ga", 0.8322, 0.9985, 0.0551], ["Ga", 0.6669, 0.1672, 0.0552], ["Ga", 0.8333, 0.5015, 0.0558], ["Ga", 0.0007, 0.8329, 0.0556], ["Ga", 0.9994, 0.3329, 0.0561], ["N", 0.0, 0.5, 0.0695], ["N", 0.1667, 0.8333, 0.0695], ["N", 0.0, 0.0, 0.0695], ["N", 0.1667, 0.3333, 0.0695], ["N", 0.3333, 0.6667, 0.0695], ["N", 0.3333, 0.1667, 0.0695], ["N", 0.5, 0.5, 0.0695], ["N", 0.6667, 0.8333, 0.0695], ["N", 0.5, 0.0, 0.0695], ["N", 0.6667, 0.3333, 0.0695], ["N", 0.8333, 0.6667, 0.0695], ["N", 0.8333, 0.1667, 0.0695], ["Ga", 0.0, 0.5, 0.1115], ["Ga", 0.1667, 0.8333, 0.1115], ["Ga", 0.0, 0.0, 0.1115], ["Ga", 0.1667, 0.3333, 0.1115], ["Ga", 0.3333, 0.6667, 0.1115], ["Ga", 0.3333, 0.1667, 0.1115], ["Ga", 0.5, 0.5, 0.1115], ["Ga", 0.6667, 0.8333, 0.1115], ["Ga", 0.5, 0.0, 0.1115], ["Ga", 0.6667, 0.3333, 0.1115], ["Ga", 0.8333, 0.6667, 0.1115], ["Ga", 0.8333, 0.1667, 0.1115], ["N", 0.1667, 0.6667, 0.1253], ["N", 0.3333, 1.0, 0.1253], ["N", 0.1667, 0.1667, 0.1253], ["N", 0.3333, 0.5, 0.1253], ["N", 0.5, 0.8333, 0.1253], ["N", 0.5, 0.3333, 0.1253], ["N", 0.6667, 0.6667, 0.1253], ["N", 0.8333, 1.0, 0.1253], ["N", 0.6667, 0.1667, 0.1253], ["N", 0.8333, 0.5, 0.1253], ["N", 0.0, 0.8333, 0.1253], ["N", 1.0, 0.3333, 0.1253], ["Ga", 0.1667, 0.6667, 0.1673], ["Ga", 0.3333, 1.0, 0.1673], ["Ga", 0.1667, 0.1667, 0.1673], ["Ga", 0.3333, 0.5, 0.1673], ["Ga", 0.5, 0.8333, 0.1673], ["Ga", 0.5, 0.3333, 0.1673], ["Ga", 0.6667, 0.6667, 0.1673], ["Ga", 0.8333, 1.0, 0.1673], ["Ga", 0.6667, 0.1667, 0.1673], ["Ga", 0.8333, 0.5, 0.1673], ["Ga", 0.0, 0.8333, 0.1673], ["Ga", 1.0, 0.3333, 0.1673], ["N", 0.0, 0.5, 0.181], ["N", 0.1667, 0.8333, 0.181], ["N", 0.0, 0.0, 0.181], ["N", 0.1667, 0.3333, 0.181], ["N", 0.3333, 0.6667, 0.181], ["N", 0.3333, 0.1667, 0.181], ["N", 0.5, 0.5, 0.181], ["N", 0.6667, 0.8333, 0.181], ["N", 0.5, 0.0, 0.181], ["N", 0.6667, 0.3333, 0.181], ["N", 0.8333, 0.6667, 0.181], ["N", 0.8333, 0.1667, 0.181], ["Ga", 0.0, 0.5, 0.2231], ["Ga", 0.1667, 0.8333, 0.2231], ["Ga", 0.0, 0.0, 0.2231], ["Ga", 0.1667, 0.3333, 0.2231], ["Ga", 0.3333, 0.6667, 0.2231], ["Ga", 0.3333, 0.1667, 0.2231], ["Ga", 0.5, 0.5, 0.2231], ["Ga", 0.6667, 0.8333, 0.2231], ["Ga", 0.5, 0.0, 0.2231], ["Ga", 0.6667, 0.3333, 0.2231], ["Ga", 0.8333, 0.6667, 0.2231], ["Ga", 0.8333, 0.1667, 0.2231], ["N", 0.1667, 0.6667, 0.2368], ["N", 0.3333, 1.0, 0.2368], ["N", 0.1667, 0.1667, 0.2368], ["N", 0.3333, 0.5, 0.2368], ["N", 0.5, 0.8333, 0.2368], ["N", 0.5, 0.3333, 0.2368], ["N", 0.6667, 0.6667, 0.2368], ["N", 0.8333, 1.0, 0.2368], ["N", 0.6667, 0.1667, 0.2368], ["N", 0.8333, 0.5, 0.2368], ["N", 0.0, 0.8333, 0.2368], ["N", 1.0, 0.3333, 0.2368], ["H", 0.3333, 1.0, 0.2587], ["H", 0.1667, 0.1667, 0.2587], ["H", 0.3333, 0.5, 0.2587], ["H", 0.5, 0.8333, 0.2587], ["H", 0.6667, 0.6667, 0.2587], ["H", 0.6667, 0.1667, 0.2587], ["H", 0.8333, 0.5, 0.2587], ["H", 0.0, 0.8333, 0.2587], ["H", 1.0, 0.3333, 0.2587], ["B", 0.8202, 0.4039, 0.9493], ["O", 0.1658, 0.8265, 0.6443], ["B", 0.1518, 0.1336, 0.809], ["O", 0.8112, 0.351, 0.9223], ["B", 0.6804, 0.6264, 0.7618], ["O", 0.8424, 0.1518, 0.9606], ["O", 0.7524, 0.6444, 0.7874], ["O", 0.2371, 0.3488, 0.6395], ["O", 0.4671, 0.7798, 0.8713], ["O", 0.808, 0.0157, 0.6797], ["O", 0.8792, 0.1861, 0.6442], ["B", 0.5733, 0.8942, 0.8842], ["O", 0.3917, 0.885, 0.7874], ["B", 0.865, 0.635, 0.7328], ["O", 0.1649, 0.3858, 0.9085], ["O", 0.3313, 0.7134, 0.6362], ["O", 0.7229, 0.0584, 0.7407], ["Hf", 0.9493, 0.2399, 0.8048], ["B", 0.3481, 0.9333, 0.9475], ["O", 0.3543, 0.6292, 0.9618], ["O", 0.4675, 0.0033, 0.9627], ["B", 0.804, 0.5096, 0.855], ["O", 0.9256, 0.5077, 0.8534], ["O", 0.018, 0.104, 0.8069], ["Hf", 0.3223, 0.4225, 0.937], ["O", 0.3838, 0.132, 0.772], ["B", 0.7091, 0.5392, 0.807], ["O", 0.0991, 0.3742, 0.8316], ["O", 0.7174, 0.4538, 0.8789], ["O", 0.9731, 0.732, 0.7158], ["O", 0.7477, 0.6442, 0.7363], ["O", 0.1154, 0.7323, 0.808], ["O", 0.4265, 0.5223, 0.8733], ["O", 0.5098, 0.9618, 0.6404], ["O", 0.4108, 0.292, 0.8508], ["O", 0.8894, 0.2617, 0.714], ["O", 0.21, 0.9759, 0.6855], ["O", 0.3968, 0.8002, 0.6796], ["O", 0.5912, 0.9554, 0.8171], ["B", 0.2708, 0.6988, 0.7319], ["O", 0.7726, 0.7839, 0.6799], ["O", 0.1519, 0.8698, 0.7489], ["O", 0.9913, 0.44, 0.7904], ["O", 0.0859, 0.7875, 0.8997], ["B", 0.3337, 0.7268, 0.8608], ["O", 0.5316, 0.1332, 0.8258], ["O", 0.212, 0.8683, 0.9585], ["O", 0.7696, 0.1848, 0.822], ["O", 0.3662, 0.9331, 0.9181], ["Hf", 0.0109, 0.8457, 0.9315], ["O", 0.5122, 0.7605, 0.788], ["O", 0.9597, 0.018, 0.6419], ["O", 0.5848, 0.1622, 0.7479], ["B", 0.8853, 0.0678, 0.6554], ["O", 0.4055, 0.7484, 0.7286], ["O", 0.1392, 0.3341, 0.9616], ["O", 0.9468, 0.4501, 0.9622], ["O", 0.6945, 0.3874, 0.9593], ["B", 0.4607, 0.1648, 0.7471], ["O", 0.0599, 0.0111, 0.9636], ["O", 0.2484, 0.9843, 0.8716], ["Hf", 0.2283, 0.9071, 0.7876], ["O", 0.4531, 0.621, 0.92], ["Hf", 0.8778, 0.3463, 0.6742], ["B", 0.494, 0.6312, 0.7862], ["B", 0.2356, 0.3822, 0.6679], ["B", 0.7259, 0.8748, 0.6876], ["O", 0.179, 0.0774, 0.9214], ["O", 0.2419, 0.2959, 0.6882], ["O", 0.8773, 0.5313, 0.746], ["B", 0.4949, 0.8653, 0.7977], ["Hf", 0.6229, 0.3653, 0.9129], ["O", 0.1982, 0.0389, 0.8127], ["Hf", 0.9915, 0.4447, 0.7449], ["Hf", 0.0787, 0.5594, 0.8258], ["O", 0.4307, 0.5366, 0.8075], ["O", 0.2659, 0.0817, 0.6415], ["O", 0.2815, 0.6177, 0.8418], ["Hf", 0.1751, 0.638, 0.6721], ["O", 0.7666, 0.5695, 0.8339], ["O", 0.6059, 0.8281, 0.7012], ["O", 0.7895, 0.6573, 0.6407], ["B", 0.4768, 0.0344, 0.9028], ["B", 0.1926, 0.8486, 0.8806], ["O", 0.4996, 0.5265, 0.9625], ["O", 0.6903, 0.9003, 0.8945], ["B", 0.6363, 0.3252, 0.6647], ["B", 0.5106, 0.605, 0.8935], ["B", 0.8486, 0.173, 0.7374], ["O", 0.3016, 0.2086, 0.963], ["O", 0.2287, 0.4966, 0.6761], ["B", 0.7377, 0.8089, 0.8997], ["O", 0.168, 0.2362, 0.8721], ["O", 0.199, 0.7488, 0.7131], ["B", 0.0913, 0.2658, 0.8908], ["O", 0.9424, 0.2336, 0.7597], ["O", 0.2398, 0.7668, 0.8679], ["Hf", 0.3361, 0.1879, 0.686], ["O", 0.7065, 0.3371, 0.6894], ["O", 0.6099, 0.406, 0.7998], ["O", 0.6539, 0.6685, 0.894], ["O", 0.8976, 0.7003, 0.96], ["B", 0.1841, 0.1056, 0.9499], ["O", 0.4288, 0.3498, 0.9138], ["O", 0.1865, 0.5903, 0.749], ["O", 0.5472, 0.5997, 0.7624], ["B", 0.6043, 0.0659, 0.7332], ["B", 0.2084, 0.9549, 0.657], ["Hf", 0.9652, 0.2903, 0.9344], ["B", 0.4897, 0.8464, 0.7064], ["B", 0.7397, 0.7375, 0.6526], ["O", 0.5149, 0.9847, 0.713], ["B", 0.4945, 0.6606, 0.9528], ["O", 0.6132, 0.7825, 0.96], ["O", 0.8668, 0.8565, 0.9105], ["O", 0.0155, 0.5039, 0.6433], ["Hf", 0.3084, 0.1747, 0.8836], ["Hf", 0.3084, 0.4307, 0.8388], ["O", 0.7183, 0.3327, 0.6409], ["B", 0.427, 0.8336, 0.6513], ["O", 0.5666, 0.0146, 0.8874], ["O", 0.0114, 0.5057, 0.6979], ["O", 0.4162, 0.2005, 0.7233], ["O", 0.5054, 0.3013, 0.6615], ["B", 0.107, 0.7896, 0.7254], ["O", 0.2614, 0.2701, 0.8077], ["O", 0.9545, 0.1901, 0.8978], ["O", 0.4949, 0.1686, 0.9025], ["B", 0.6284, 0.0931, 0.8218], ["O", 0.6515, 0.775, 0.6383], ["Hf", 0.4432, 0.2373, 0.8108]]}, "definitions": "The barrier for holes is the channel's valence edge less the insulator's, and that for electrons is the insulator's conduction edge less the channel's. By our own rule, the glass's valence edge passes over one filled level for every 20 anions, which in oxides usually puts it 0.2 to 0.7 eV under the highest, and with nitrogen can put it further. Its conduction edge passes over up to as many empty levels that are spread over fewer than ten atoms.", "notes_on_the_results": {"known_limit": "Against 12 measured cases on GaN and SiC, ten of this method's conduction edges were within about 0.8 eV, as often high as low. MgO's was about 3 eV too low, and that of an oxide of Al and Ti 1.5 eV too high. So a change in the barrier for electrons between insulators was no better than predicting none. "}, "run_times": ["r²SCAN and HSE06 on the channel's crystal (4 atoms): 11 s on 16 vCPUs (Intel Xeon).", "melt, quench and vibrations of the glass with PET-MAD, 6 runs (114 atoms): 2,106 to 2,471 s each on 4 vCPUs (AMD EPYC).", "r²SCAN relaxation of the glass in the DFT code, 6 runs (114 atoms): 298 to 547 s each on 16 vCPUs (AMD EPYC).", "levels of the glass in the DFT code, once with HSE06 and twice with dielectric-dependent PBE0, 6 runs (114 atoms): 301 to 802 s each on 16 vCPUs (AMD EPYC, Intel Xeon).", "melt and quench of the insulator on the channel with PET-MAD, 10 runs (299 atoms): 786 to 2,031 s each on 16 vCPUs (AMD EPYC, Intel Xeon).", "r²SCAN relaxation of the stack in the DFT code, 10 runs (389 atoms): 421 to 1,405 s each on 16 vCPUs (AMD EPYC, Intel Xeon)."]}